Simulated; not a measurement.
{"material": "amorphous Hf₂Y₂O₇ on Si", "family": "amorphous insulators on silicon, germanium and other cubic channels", "design": {"channel": "Si", "host": "Y", "guest": "Hf", "share": 0.5, "nitrogen": 0}, "what": "one periodic stack of amorphous Hf₂Y₂O₇ and Si(001), with two interfaces", "formula": "Hf20Y20O86Si88", "method": "A stack is periodic, with two abrupt interfaces on Si(001), and has no native oxide, interlayer, hydrogen or fixed charge. The insulator has just enough extra anions to take the electrons of the faces' cut bonds. The insulator was melted and quenched between the faces by the learned potential PET-MAD, with every mass set to 25 u, under restraints that keep the channel whole, its back bonds free of anions, the anions apart and the film unpolarised. Then r²SCAN relaxed it for up to about eight steps at one k-point, with the channel's inner planes held, and lined up the two sides by the potentials at their atoms. The insulator's edges are medians over 6 cells of the glass alone, which PET-MAD quenched and r²SCAN relaxed. They are from PBE0 with 1/ε∞ of exact exchange, in one snapshot of PET-MAD's zero-point and 300 K vibrations. The channel's edges are HSE06's at r²SCAN's lattice, with the valence edge raised as spin–orbit coupling raises r²SCAN's. The code is our DFT code, but for the channel's lattice and spin–orbit shift and the glass's ε∞, which are VASP's.", "check_against_measurements": {"summary": "This method failed its check, against internal photoemission from one group on 12 channels and photoemission from seven groups on silicon. Between channels, a change in the insulator's conduction edge over the channel's valence edge was 0.68 eV off (root mean square), where 0.5 was allowed and predicting no change gives 0.70. A change of insulator was 0.69 eV off for electrons, against 0.64, and 0.87 for holes, against 0.92. Without silica, both were about twice as far off as predicting no change. Against internal photoemission, the conduction edges of insulators other than silica lay 0.5 eV too low on silicon, on average, and 0.5 eV too high on germanium. Barriers for holes were 0.7 eV too high on average, and Al₂O₃'s and HfO₂'s on silicon 0.9 to 2.3 eV too high. Nine of the alloy channels weren't compared, SiGe among them. The channel's gap, which the barrier for electrons subtracts, is unchecked, as are the density, the permittivity and the bonds.", "properties": {}}, "caveats": ["The potential feels no long-range field, and it sets where the ions near the interface end up, and so the interface's dipole. Melting eight pairs again in r²SCAN moved their mean barriers by up to 0.7 eV, and the standard errors leave that out.", "A stack has a gap if r²SCAN gives it over 0.3 eV at its one k-point. The others are averaged in, and the mean is unsound if they are the majority.", "By our own rule, a cell is partly crystallised if its cations' strongest Bragg peak is over half a perfect crystal's. Glassy ones have 0.15 to 0.4 of it, and some lie between.", "The hybrid's gaps of these glasses can miss those of real films by about 2 eV either way. Silica's is 9.9 eV against a measured 8.9 (Afanas'ev and Stesmans, 2000)."], "against_photoemission": "This very pair wasn't compared. In the check's Al₂Hf₂O₇ on Si, the insulator's conduction edge over the channel's valence edge is 0.76 eV below one group's measured value, and the barrier for holes is 1.77 eV above one group's measured value. In the check's HfO₂ on Si, the insulator's conduction edge over the channel's valence edge is 0.65 eV below the median of 3 series of measurements (whose values span 0.1 eV), and the barrier for holes is 1.12 eV above the median of 6 series of measurements (whose values span 0.6 eV). In the check's Hf₀.₇Si₀.₃O₂ on Si, the insulator's conduction edge over the channel's valence edge is 0.37 eV below the median of 2 series of measurements (whose values span 0.5 eV), and the barrier for holes is 1.20 eV above the median of 2 series of measurements (whose values span 0.6 eV). In the check's Hf₀.₉Si₀.₁O₂ on Si, the insulator's conduction edge over the channel's valence edge is 0.25 eV below one group's measured value, and the barrier for holes is 0.63 eV above one group's measured value. In the check's Y₂O₃ on Si, the insulator's conduction edge over the channel's valence edge is 0.13 eV below the median of 2 series of measurements (whose values span 0.4 eV), and the barrier for holes is 0.14 eV below the median of 2 series of measurements (whose values span 0.8 eV). This design may miss by another amount.", "this_stack": {"electron_barrier_ev": 1.886, "hole_barrier_ev": 3.182, "r2scan_gap_at_one_k_point_ev": 1.239}, "mean_of_all_stacks": {"electron_barrier_ev": 1.878, "hole_barrier_ev": 3.19, "percent_with_a_gap": 100.0}, "partly_crystallised": false, "strongest_bragg_peak_of_the_cations": 0.196, "mean_atom_of_the_channel_faces": {"bonds_to_insulator_anions": 2.0, "bonds_to_insulator_cations": 0.0, "bonds_along_the_face": 0.0, "share_with_under_four_bonds": 0.0}, "largest_force_left_ev_angstrom": 0.128, "quench_ps": 13.8, "structure_from_learned_potential": {"lattice_angstrom": [[10.88, 0.0, 0.0], [0.0, 10.88, 0.0], [0.0, 0.0, 30.463]], "sites_fractional": [["Si", 0.0029, 0.0188, 0.4543], ["Si", 0.2277, 0.2146, 0.4508], ["Si", 0.0161, 0.5109, 0.4505], ["Si", 0.2175, 0.7322, 0.4507], ["Si", 0.5192, 0.0176, 0.4453], ["Si", 0.7136, 0.2417, 0.448], ["Si", 0.5222, 0.5174, 0.4454], ["Si", 0.7344, 0.7186, 0.4405], ["Si", 0.1291, 0.3708, 0.4069], ["Si", 0.3713, 0.1202, 0.4019], ["Si", 0.1109, 0.8749, 0.4062], ["Si", 0.3688, 0.6278, 0.4062], ["Si", 0.6176, 0.3755, 0.3988], ["Si", 0.8695, 0.1315, 0.4071], ["Si", 0.6251, 0.8716, 0.402], ["Si", 0.8786, 0.6111, 0.4], ["Si", 0.9985, 0.2513, 0.3601], ["Si", 0.2445, 0.9928, 0.3588], ["Si", 0.997, 0.7489, 0.3578], ["Si", 0.251, 0.4971, 0.3597], ["Si", 0.4929, 0.2472, 0.3564], ["Si", 0.7523, 0.0014, 0.359], ["Si", 0.4948, 0.7492, 0.3584], ["Si", 0.7496, 0.4944, 0.3556], ["Si", 0.125, 0.125, 0.3125], ["Si", 0.375, 0.375, 0.3125], ["Si", 0.125, 0.625, 0.3125], ["Si", 0.375, 0.875, 0.3125], ["Si", 0.625, 0.125, 0.3125], ["Si", 0.875, 0.375, 0.3125], ["Si", 0.625, 0.625, 0.3125], ["Si", 0.875, 0.875, 0.3125], ["Si", 0.0, 0.0, 0.2679], ["Si", 0.25, 0.25, 0.2679], ["Si", 0.0, 0.5, 0.2679], ["Si", 0.25, 0.75, 0.2679], ["Si", 0.5, 0.0, 0.2679], ["Si", 0.75, 0.25, 0.2679], ["Si", 0.5, 0.5, 0.2679], ["Si", 0.75, 0.75, 0.2679], ["Si", 0.125, 0.375, 0.2232], ["Si", 0.375, 0.125, 0.2232], ["Si", 0.125, 0.875, 0.2232], ["Si", 0.375, 0.625, 0.2232], ["Si", 0.625, 0.375, 0.2232], ["Si", 0.875, 0.125, 0.2232], ["Si", 0.625, 0.875, 0.2232], ["Si", 0.875, 0.625, 0.2232], ["Si", 0.0, 0.25, 0.1786], ["Si", 0.25, 0.0, 0.1786], ["Si", 0.0, 0.75, 0.1786], ["Si", 0.25, 0.5, 0.1786], ["Si", 0.5, 0.25, 0.1786], ["Si", 0.75, 0.0, 0.1786], ["Si", 0.5, 0.75, 0.1786], ["Si", 0.75, 0.5, 0.1786], ["Si", 0.125, 0.125, 0.1339], ["Si", 0.375, 0.375, 0.1339], ["Si", 0.125, 0.625, 0.1339], ["Si", 0.375, 0.875, 0.1339], ["Si", 0.625, 0.125, 0.1339], ["Si", 0.875, 0.375, 0.1339], ["Si", 0.625, 0.625, 0.1339], ["Si", 0.875, 0.875, 0.1339], ["Si", 0.0108, 0.9938, 0.0906], ["Si", 0.2529, 0.2417, 0.0889], ["Si", 0.001, 0.5031, 0.0903], ["Si", 0.2581, 0.7423, 0.0882], ["Si", 0.504, 0.9991, 0.0862], ["Si", 0.7524, 0.2457, 0.09], ["Si", 0.5025, 0.5029, 0.0881], ["Si", 0.75, 0.7492, 0.086], ["Si", 0.1312, 0.3791, 0.049], ["Si", 0.3719, 0.1162, 0.0399], ["Si", 0.1369, 0.8701, 0.0449], ["Si", 0.3871, 0.6287, 0.0387], ["Si", 0.6291, 0.3731, 0.0461], ["Si", 0.8902, 0.1239, 0.0488], ["Si", 0.6368, 0.8838, 0.0379], ["Si", 0.8785, 0.6187, 0.042], ["Si", 0.9909, 0.2728, 0.0059], ["Si", 0.2677, 0.9672, 0.9916], ["Si", 0.9937, 0.7648, 0.0016], ["Si", 0.2739, 0.4711, 0.002], ["Si", 0.4846, 0.2681, 0.0028], ["Si", 0.8015, 0.9923, 0.9974], ["Si", 0.4976, 0.7775, 0.9911], ["Si", 0.7739, 0.4677, 0.9991], ["O", 0.9532, 0.3639, 0.8869], ["Y", 0.4859, 0.7672, 0.5478], ["O", 0.0605, 0.7301, 0.9548], ["O", 0.5109, 0.509, 0.7889], ["O", 0.8005, 0.0749, 0.9533], ["Y", 0.4639, 0.6854, 0.7609], ["O", 0.536, 0.4325, 0.8856], ["Hf", 0.1904, 0.7972, 0.8065], ["O", 0.8643, 0.0166, 0.699], ["O", 0.9871, 0.7489, 0.563], ["Hf", 0.8371, 0.8549, 0.5378], ["O", 0.4835, 0.0561, 0.8782], ["O", 0.7439, 0.0044, 0.7896], ["O", 0.3599, 0.1243, 0.7656], ["Hf", 0.7147, 0.9253, 0.7244], ["Hf", 0.228, 0.3191, 0.6471], ["Y", 0.7795, 0.7966, 0.8227], ["O", 0.9089, 0.9093, 0.8558], ["O", 0.4872, 0.1898, 0.5537], ["Hf", 0.713, 0.6999, 0.6266], ["O", 0.1263, 0.7747, 0.8705], ["O", 0.5269, 0.6997, 0.6164], ["O", 0.5014, 0.4501, 0.4917], ["Y", 0.6578, 0.2347, 0.6789], ["O", 0.0529, 0.323, 0.6224], ["O", 0.2964, 0.2381, 0.4979], ["Hf", 0.5273, 0.2479, 0.8946], ["Y", 0.9053, 0.1219, 0.6255], ["Hf", 0.1784, 0.2699, 0.7678], ["O", 0.7137, 0.2111, 0.8777], ["Y", 0.6994, 0.4945, 0.5334], ["O", 0.1628, 0.4978, 0.8697], ["O", 0.6918, 0.2694, 0.752], ["O", 0.3408, 0.2563, 0.8831], ["Hf", 0.0526, 0.9921, 0.7143], ["O", 0.2249, 0.0313, 0.6984], ["O", 0.2981, 0.8151, 0.7425], ["O", 0.6232, 0.1215, 0.4632], ["O", 0.8764, 0.4939, 0.7287], ["O", 0.1593, 0.4505, 0.5499], ["O", 0.6955, 0.1355, 0.618], ["O", 0.416, 0.6064, 0.6956], ["O", 0.3091, 0.9306, 0.8339], ["O", 0.811, 0.7747, 0.7483], ["O", 0.8096, 0.7655, 0.4817], ["O", 0.0867, 0.5692, 0.6854], ["Y", 0.0212, 0.9159, 0.9145], ["Y", 0.45, 0.852, 0.8872], ["Hf", 0.3528, 0.1139, 0.8328], ["O", 0.5605, 0.7451, 0.9443], ["O", 0.901, 0.8787, 0.9819], ["O", 0.4478, 0.9671, 0.4887], ["Y", 0.3745, 0.4978, 0.845], ["O", 0.5195, 0.2277, 0.8198], ["Hf", 0.9935, 0.3634, 0.5531], ["O", 0.817, 0.6157, 0.8529], ["O", 0.6733, 0.947, 0.5487], ["O", 0.9365, 0.9733, 0.499], ["O", 0.3952, 0.9125, 0.6623], ["O", 0.3842, 0.8749, 0.9754], ["O", 0.3058, 0.1693, 0.6278], ["O", 0.693, 0.5347, 0.6521], ["Hf", 0.3592, 0.0758, 0.5339], ["Y", 0.6492, 0.5976, 0.8967], ["O", 0.7286, 0.5233, 0.954], ["O", 0.857, 0.2823, 0.6796], ["Y", 0.9138, 0.4706, 0.6523], ["O", 0.3673, 0.6139, 0.5485], ["O", 0.1903, 0.9918, 0.9475], ["O", 0.5625, 0.4482, 0.5809], ["O", 0.8899, 0.6832, 0.6522], ["Hf", 0.3961, 0.9736, 0.7247], ["O", 0.3067, 0.3629, 0.7983], ["Y", 0.6853, 0.1503, 0.5443], ["O", 0.0555, 0.8085, 0.6962], ["Y", 0.1432, 0.2864, 0.8974], ["O", 0.3557, 0.6637, 0.9002], ["O", 0.1989, 0.4971, 0.9571], ["O", 0.2606, 0.7843, 0.4975], ["Y", 0.1728, 0.6587, 0.5468], ["O", 0.6804, 0.8458, 0.6653], ["O", 0.1897, 0.7857, 0.6163], ["Hf", 0.6937, 0.1697, 0.8103], ["O", 0.5499, 0.2217, 0.9582], ["O", 0.9924, 0.1181, 0.8892], ["O", 0.5961, 0.7635, 0.852], ["O", 0.2507, 0.3214, 0.7107], ["O", 0.3778, 0.3683, 0.9886], ["O", 0.5154, 0.3648, 0.684], ["Y", 0.9806, 0.068, 0.8181], ["O", 0.1664, 0.1674, 0.8278], ["Hf", 0.1854, 0.637, 0.9124], ["Y", 0.9802, 0.5093, 0.8353], ["O", 0.8973, 0.204, 0.5605], ["O", 0.7312, 0.3075, 0.4958], ["O", 0.8624, 0.9196, 0.6026], ["O", 0.3189, 0.6676, 0.8102], ["O", 0.8664, 0.3483, 0.9845], ["O", 0.8635, 0.2355, 0.8078], ["O", 0.5734, 0.0584, 0.6986], ["O", 0.04, 0.3851, 0.7803], ["Hf", 0.8885, 0.3117, 0.7463], ["O", 0.0237, 0.1677, 0.744], ["O", 0.3341, 0.4456, 0.6215], ["O", 0.0628, 0.9971, 0.6411], ["O", 0.6319, 0.6185, 0.4629], ["O", 0.0461, 0.6693, 0.7854], ["O", 0.2043, 0.0381, 0.5636], ["Y", 0.47, 0.3436, 0.756], ["O", 0.9528, 0.4465, 0.4928], ["O", 0.7135, 0.6965, 0.5596], ["O", 0.415, 0.9384, 0.5787], ["O", 0.8668, 0.466, 0.5798], ["O", 0.0457, 0.2293, 0.9592], ["O", 0.0778, 0.9324, 0.7767], ["Hf", 0.5027, 0.5137, 0.6432], ["Y", 0.5673, 0.9721, 0.6268], ["Hf", 0.2518, 0.9906, 0.625], ["O", 0.1173, 0.1161, 0.4635], ["Hf", 0.8669, 0.224, 0.917], ["O", 0.5446, 0.8694, 0.7507], ["Y", 0.2436, 0.7015, 0.6809], ["Hf", 0.9615, 0.6631, 0.7275], ["O", 0.1156, 0.6206, 0.4678], ["Y", 0.3785, 0.407, 0.5466], ["Hf", 0.0011, 0.8164, 0.6253]]}, "structure_after_r2scan": {"lattice_angstrom": [[10.88, 0.0, 0.0], [0.0, 10.88, 0.0], [0.0, 0.0, 30.463]], "sites_fractional": [["Si", 0.0038, 0.0231, 0.4531], ["Si", 0.2247, 0.2219, 0.448], ["Si", 0.0147, 0.5141, 0.4499], ["Si", 0.217, 0.7348, 0.4495], ["Si", 0.5146, 0.0229, 0.4449], ["Si", 0.7112, 0.2457, 0.4475], ["Si", 0.5217, 0.5231, 0.4449], ["Si", 0.7345, 0.7233, 0.4383], ["Si", 0.1255, 0.3751, 0.4054], ["Si", 0.3691, 0.124, 0.4009], ["Si", 0.1099, 0.8775, 0.4059], ["Si", 0.3677, 0.6304, 0.4056], ["Si", 0.6155, 0.379, 0.3987], ["Si", 0.868, 0.1348, 0.4072], ["Si", 0.6218, 0.8759, 0.402], ["Si", 0.8776, 0.6132, 0.3992], ["Si", 0.9974, 0.2515, 0.3593], ["Si", 0.2445, 0.9933, 0.3583], ["Si", 0.998, 0.7496, 0.3573], ["Si", 0.251, 0.4984, 0.359], ["Si", 0.4937, 0.2483, 0.356], ["Si", 0.7521, 0.003, 0.3589], ["Si", 0.4953, 0.7504, 0.3579], ["Si", 0.7496, 0.4946, 0.3552], ["Si", 0.125, 0.125, 0.3125], ["Si", 0.375, 0.375, 0.3125], ["Si", 0.125, 0.625, 0.3125], ["Si", 0.375, 0.875, 0.3125], ["Si", 0.625, 0.125, 0.3125], ["Si", 0.875, 0.375, 0.3125], ["Si", 0.625, 0.625, 0.3125], ["Si", 0.875, 0.875, 0.3125], ["Si", 0.0, 0.0, 0.2679], ["Si", 0.25, 0.25, 0.2679], ["Si", 0.0, 0.5, 0.2679], ["Si", 0.25, 0.75, 0.2679], ["Si", 0.5, 0.0, 0.2679], ["Si", 0.75, 0.25, 0.2679], ["Si", 0.5, 0.5, 0.2679], ["Si", 0.75, 0.75, 0.2679], ["Si", 0.125, 0.375, 0.2232], ["Si", 0.375, 0.125, 0.2232], ["Si", 0.125, 0.875, 0.2232], ["Si", 0.375, 0.625, 0.2232], ["Si", 0.625, 0.375, 0.2232], ["Si", 0.875, 0.125, 0.2232], ["Si", 0.625, 0.875, 0.2232], ["Si", 0.875, 0.625, 0.2232], ["Si", 0.0, 0.25, 0.1786], ["Si", 0.25, 0.0, 0.1786], ["Si", 0.0, 0.75, 0.1786], ["Si", 0.25, 0.5, 0.1786], ["Si", 0.5, 0.25, 0.1786], ["Si", 0.75, 0.0, 0.1786], ["Si", 0.5, 0.75, 0.1786], ["Si", 0.75, 0.5, 0.1786], ["Si", 0.125, 0.125, 0.1339], ["Si", 0.375, 0.375, 0.1339], ["Si", 0.125, 0.625, 0.1339], ["Si", 0.375, 0.875, 0.1339], ["Si", 0.625, 0.125, 0.1339], ["Si", 0.875, 0.375, 0.1339], ["Si", 0.625, 0.625, 0.1339], ["Si", 0.875, 0.875, 0.1339], ["Si", 0.0084, 0.9959, 0.0907], ["Si", 0.2508, 0.2433, 0.0888], ["Si", 0.9993, 0.5044, 0.0902], ["Si", 0.256, 0.7445, 0.0883], ["Si", 0.5014, 0.0008, 0.0862], ["Si", 0.7506, 0.2475, 0.0901], ["Si", 0.5012, 0.5039, 0.0883], ["Si", 0.7485, 0.7505, 0.0861], ["Si", 0.1285, 0.3803, 0.0486], ["Si", 0.3682, 0.1178, 0.0395], ["Si", 0.133, 0.8716, 0.045], ["Si", 0.3847, 0.6308, 0.0393], ["Si", 0.6254, 0.3733, 0.0461], ["Si", 0.8877, 0.1259, 0.0487], ["Si", 0.6336, 0.8854, 0.0381], ["Si", 0.8752, 0.6198, 0.0416], ["Si", 0.9871, 0.2747, 0.0056], ["Si", 0.262, 0.9692, 0.992], ["Si", 0.9893, 0.7675, 0.0019], ["Si", 0.2714, 0.4755, 0.0027], ["Si", 0.4798, 0.2711, 0.0027], ["Si", 0.7966, 0.9951, 0.9981], ["Si", 0.4919, 0.7802, 0.9922], ["Si", 0.7682, 0.4692, 0.9993], ["O", 0.9414, 0.3669, 0.8862], ["Y", 0.4578, 0.7922, 0.5393], ["O", 0.053, 0.7345, 0.9542], ["O", 0.4952, 0.5109, 0.7863], ["O", 0.7933, 0.0761, 0.9533], ["Y", 0.453, 0.6898, 0.7589], ["O", 0.5255, 0.4371, 0.8843], ["Hf", 0.18, 0.8016, 0.806], ["O", 0.8508, 0.0231, 0.6991], ["O", 0.9891, 0.761, 0.5614], ["Hf", 0.8335, 0.8571, 0.5349], ["O", 0.473, 0.0609, 0.8775], ["O", 0.7377, 0.0108, 0.7908], ["O", 0.351, 0.1276, 0.7652], ["Hf", 0.7045, 0.9273, 0.725], ["Hf", 0.2208, 0.3291, 0.6487], ["Y", 0.7696, 0.7996, 0.8232], ["O", 0.8997, 0.9114, 0.8563], ["O", 0.4749, 0.2043, 0.5523], ["Hf", 0.7118, 0.7156, 0.6224], ["O", 0.1178, 0.7799, 0.8701], ["O", 0.5361, 0.7549, 0.6054], ["O", 0.4997, 0.4616, 0.4923], ["Y", 0.6434, 0.2297, 0.6772], ["O", 0.0466, 0.3303, 0.623], ["O", 0.291, 0.2547, 0.4949], ["Hf", 0.5169, 0.2524, 0.8942], ["Y", 0.8879, 0.122, 0.6253], ["Hf", 0.164, 0.2774, 0.7679], ["O", 0.7038, 0.215, 0.8772], ["Y", 0.6957, 0.5017, 0.5328], ["O", 0.1516, 0.5019, 0.8701], ["O", 0.6789, 0.2694, 0.7504], ["O", 0.3299, 0.2576, 0.8835], ["Hf", 0.0407, 0.9979, 0.714], ["O", 0.212, 0.0363, 0.6985], ["O", 0.2883, 0.8192, 0.7421], ["O", 0.6181, 0.127, 0.4625], ["O", 0.8664, 0.4984, 0.7265], ["O", 0.1542, 0.454, 0.5508], ["O", 0.6807, 0.1297, 0.6168], ["O", 0.4156, 0.6248, 0.6902], ["O", 0.2985, 0.9348, 0.8337], ["O", 0.8033, 0.7791, 0.7488], ["O", 0.8151, 0.7718, 0.4781], ["O", 0.0815, 0.576, 0.6847], ["Y", 0.0138, 0.9205, 0.9148], ["Y", 0.441, 0.8571, 0.8878], ["Hf", 0.3412, 0.1185, 0.8325], ["O", 0.5529, 0.7476, 0.945], ["O", 0.8961, 0.8816, 0.9825], ["O", 0.4403, 0.9773, 0.489], ["Y", 0.3641, 0.5029, 0.844], ["O", 0.5086, 0.2323, 0.8195], ["Hf", 0.9893, 0.362, 0.5533], ["O", 0.8059, 0.6193, 0.8528], ["O", 0.6705, 0.9516, 0.542], ["O", 0.9392, 0.9781, 0.4981], ["O", 0.3783, 0.914, 0.6621], ["O", 0.3784, 0.8765, 0.9759], ["O", 0.303, 0.1788, 0.6337], ["O", 0.6828, 0.5534, 0.6493], ["Hf", 0.3462, 0.0955, 0.5317], ["Y", 0.6384, 0.6019, 0.8978], ["O", 0.7212, 0.5211, 0.9536], ["O", 0.8406, 0.2863, 0.6776], ["Y", 0.9043, 0.4759, 0.6508], ["O", 0.3596, 0.624, 0.5513], ["O", 0.186, 0.9937, 0.9472], ["O", 0.5566, 0.4577, 0.5812], ["O", 0.8863, 0.6866, 0.6508], ["Hf", 0.3861, 0.9784, 0.7244], ["O", 0.2953, 0.361, 0.8002], ["Y", 0.6738, 0.1532, 0.5433], ["O", 0.0456, 0.8149, 0.6957], ["Y", 0.1312, 0.2879, 0.8958], ["O", 0.3471, 0.6684, 0.8986], ["O", 0.1966, 0.5084, 0.9584], ["O", 0.2638, 0.7865, 0.4966], ["Y", 0.1647, 0.6593, 0.5457], ["O", 0.673, 0.8455, 0.6683], ["O", 0.1826, 0.798, 0.6153], ["Hf", 0.6831, 0.1758, 0.8099], ["O", 0.5442, 0.227, 0.9574], ["O", 0.9803, 0.1222, 0.8888], ["O", 0.5877, 0.7686, 0.8533], ["O", 0.2477, 0.3322, 0.7127], ["O", 0.3742, 0.3723, 0.9882], ["O", 0.5111, 0.372, 0.6833], ["Y", 0.9645, 0.0715, 0.8181], ["O", 0.1524, 0.171, 0.8269], ["Hf", 0.1775, 0.6415, 0.9122], ["Y", 0.9686, 0.513, 0.8356], ["O", 0.8862, 0.2058, 0.5612], ["O", 0.7278, 0.3105, 0.4957], ["O", 0.8429, 0.9108, 0.6033], ["O", 0.3072, 0.6708, 0.8084], ["O", 0.8615, 0.3498, 0.9848], ["O", 0.8518, 0.2444, 0.8067], ["O", 0.5582, 0.0575, 0.6983], ["O", 0.0271, 0.3925, 0.7792], ["Hf", 0.8742, 0.3165, 0.7444], ["O", 0.0115, 0.176, 0.742], ["O", 0.3287, 0.4505, 0.6219], ["O", 0.0493, 0.0038, 0.6398], ["O", 0.6329, 0.6238, 0.4612], ["O", 0.036, 0.6745, 0.7846], ["O", 0.1934, 0.0761, 0.5653], ["Y", 0.4554, 0.3426, 0.7553], ["O", 0.9541, 0.4492, 0.4928], ["O", 0.7337, 0.6937, 0.5567], ["O", 0.3939, 0.9568, 0.5771], ["O", 0.8625, 0.4651, 0.5789], ["O", 0.0386, 0.2325, 0.9581], ["O", 0.0663, 0.9391, 0.7763], ["Hf", 0.4986, 0.5147, 0.6434], ["Y", 0.5506, 0.9587, 0.6264], ["Hf", 0.2401, 0.0049, 0.6239], ["O", 0.1204, 0.1187, 0.463], ["Hf", 0.856, 0.2279, 0.9178], ["O", 0.5337, 0.8741, 0.752], ["Y", 0.2371, 0.7144, 0.6788], ["Hf", 0.954, 0.6677, 0.7263], ["O", 0.1151, 0.6242, 0.4673], ["Y", 0.3737, 0.4176, 0.5465], ["Hf", 0.994, 0.8214, 0.6241]]}, "definitions": "The barrier for holes is the channel's valence edge less the insulator's, and that for electrons is the insulator's conduction edge less the channel's. By our own rule, the glass's valence edge passes over one filled level for every 20 anions, which in oxides usually puts it 0.2 to 0.7 eV under the highest, and with nitrogen can put it further. Its conduction edge passes over up to as many empty levels that are spread over fewer than ten atoms.", "run_times": ["r²SCAN and HSE06 on the channel's crystal in our DFT code (8 atoms): 26 s on 16 vCPUs (Intel Xeon).", "melt, quench and vibrations of the glass with PET-MAD, 6 runs (99 atoms): 831 to 927 s each on 4 vCPUs (Intel Xeon).", "r²SCAN relaxation of the glass in our DFT code, 6 runs (99 atoms): 112 to 301 s each on 16 vCPUs (AMD EPYC, Intel Xeon).", "levels of the glass in our DFT code, once with HSE06 and twice with dielectric-dependent PBE0, 6 runs (99 atoms): 342 to 863 s each on 16 vCPUs (AMD EPYC, Intel Xeon).", "melt and quench of the insulator on the channel with PET-MAD, 10 runs (214 atoms): 691 to 1,792 s each on 16 vCPUs (AMD EPYC, Intel Xeon).", "r²SCAN relaxation of the stack in our DFT code, 10 runs (214 atoms): 121 to 321 s each on 16 vCPUs (AMD EPYC, Intel Xeon)."]}